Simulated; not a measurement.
{"formula": "NaInSnSe4", "space_group": "I-4", "property": "relaxed structure and formation energy", "method": {"name": "r²SCAN+rVV10", "program": "dft"}, "notes": ["A learned potential took the relaxation's first steps, and DFT finished it. No distortion of lower symmetry was looked for, except any that an order of spins or orbitals brings, so the crystal may be unstable against one.", "The values with spin–orbit coupling rest on a further run, with no atom moved. All the others leave it out.", "The hull is built from a list of measured and predicted phases of these elements, in the same method. Most of those were relaxed by a learned potential and then loosely by DFT, which in a few left the potential's cell as it was.", "The formation energy is relative to bcc Na, fcc In, grey Sn and trigonal Se.", "Our list of phases has no other structure of this formula, so none was compared.", "The gap in r²SCAN+rVV10 is typically 20 to 30% too narrow, by our tests."], "structure": {"cell": {"a": 6.668, "c": 9.655}, "sites": [["Na", "2a", 0, 0, 0], ["In", "2b", 0, 0, 0.5], ["Sn", "2c", 0, 0.5, 0.25], ["Se", "8g", 0.2277, 0.2366, 0.3571]], "relaxed_in": "r²SCAN+rVV10", "before_relaxation": {"source": "a calculated one, made by putting other elements into a structure from the Materials Project or the Crystallography Open Database and relaxing it with the learned potential PET-OMat", "space_group": "I-4", "cell": {"a": 6.716, "c": 10.405}, "sites": [["Na", "2a", 0, 0, 0], ["In", "2b", 0, 0, 0.5], ["Sn", "2c", 0, 0.5, 0.25], ["Se", "8g", 0.2222, 0.2401, 0.3612]]}}, "values": {"formation_energy_eV_per_atom": -0.718, "energy_above_hull_meV_per_atom": 51, "cohesive_energy_eV_per_atom": 3.3, "band_gap_eV": 1.95, "gap_is_direct": true, "least_direct_gap_eV": 1.95, "density_g_per_cm3": 4.43, "volume_Å3_per_atom": 30.66, "magnetic_order": "none", "formation_energy_with_spin_orbit_eV_per_atom": -0.717, "band_gap_with_spin_orbit_eV": 1.88, "least_direct_gap_with_spin_orbit_eV": 1.88, "dimensions_of_bonding": 3, "is_polar": false, "nearest_neighbours_Å": {"Sn–Se": 2.54, "In–Se": 2.59, "Na–Se": 2.88}, "neighbours": {"Na": "4 Se at 2.88 Å [NaSe₄ tetrahedron, angles 103 to 123°]", "In": "4 Se at 2.59 Å [InSe₄ tetrahedron, angles 107 to 116°]", "Sn": "4 Se at 2.54 Å [SnSe₄, with angles of 100 and 132°]", "Se": "1 Sn at 2.54 Å, 1 In at 2.59 Å and 1 Na at 2.88 Å"}, "lowest_mixture_of_other_formulas": [{"formula": "NaInSe2", "space_group": "R-3m", "share_of_atoms": 0.571, "formation_energy_eV_per_atom": -1.013, "structure_is_from": "the Materials Project"}, {"formula": "SnSe2", "space_group": "P-3m1", "share_of_atoms": 0.429, "formation_energy_eV_per_atom": -0.443, "structure_is_from": "the Materials Project"}], "energy_above_that_mixture_meV_per_atom": 51}, "notes_on_the_results": {"notes": ["Through its 4 Se, Na shares corners with 4 In and 4 Sn. Through its 4 Se, In shares corners with 4 Na and 4 Sn. Through its 4 Se, Sn shares corners with 4 Na and 4 In.", "No moments survive from a start with parallel spins.", "The band gap is direct, at Γ."], "on_the_method": {"known_error": "On compounds with a large volume per atom in our tests, it missed measured formation enthalpies by 0.06 eV per atom and volumes by 1.7% on average. Its competing phases and elements may have used any of our builds. Put on one zero, their energies agreed within 0.13 meV per atom in nine of ten, but about one magnetic run in fifty ended in another state."}}, "run_times": {"relaxation_and_ground_state": ["r²SCAN+rVV10 single point, 3 runs (7 atoms): from 5 s (3×3×3 k-mesh) to 41 s (200 k-points) on 4 vCPUs, summing to 57 s.", "r²SCAN+rVV10 relaxation (7 atoms, 4×4×4 k-mesh, 7 steps): 12 s on 4 vCPUs (Intel Xeon 6975P-C).", "r²SCAN+rVV10 single point with band energies, 2 runs (7 atoms, 4×4×4 k-mesh): 9 s (bands at 3 k-points) and 37 s (bands at 41 k-points) on 4 vCPUs (Intel Xeon).", "r²SCAN+rVV10+SOC single point with band energies (7 atoms, 3×3×3 k-mesh, bands at 8 k-points): 12 s on 4 vCPUs (Intel Xeon 6975P-C).", "Together these used 8.5 vCPU-minutes."]}}